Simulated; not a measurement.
{"title": "Selective deposition: a molecule's loss from a full layer of Si(nPr)Cl₃ [trichloro(propyl)silane] on bare Cu(111), by H₂O [water]", "notation": "A star marks what is bound to the surface. Where an atom or a bond is called the face's, it may be the layer's.", "scope": "Only a few sorts of loss were searched, and “the by-product” is whatever leaves the layer. The co-reactant has to react within the layer. Any that splits elsewhere on the metal and diffuses in is left out. No other isomer of what leaves was searched.", "series": [{"series": "Selective deposition: a molecule's loss from a layer of Si(nPr)Cl₃ [trichloro(propyl)silane] on each surface, by H₂O [water]", "what_changes": "the surface"}, {"series": "Selective deposition: a molecule's loss from a layer of each inhibitor on bare Cu(111), by H₂O [water]", "what_changes": "the inhibitor"}, {"series": "Selective deposition: a molecule's loss from a layer of Si(nPr)Cl₃ [trichloro(propyl)silane] on bare Cu(111), by each co-reactant", "what_changes": "the co-reactant"}], "method": {"slab": "The slab was cut from the bulk crystal, with 4 atomic layers. The lowest 2 are held at the bulk's places. Its pattern was then repeated in a wider cell. It carries a layer of SiC₃H₇Cl₂ and Cl from Si(nPr)Cl₃, held by Si–Cu bonds (Si(nPr)Cl₃ → SiC₃H₇Cl₂* + Cl*), with 3 in the cell, or 2.0 per nm². Learned potentials proposed that packing, and it's full by our own criterion. For each sort of loss up to three molecules were tried, from the half that the potential finds better held (or the nearest pairs, for a disulfide), and the easiest is given. A weaker one may go sooner, and the last ones later. For this record DFT relaxed all but the 54 held atoms of the slab's 150 (Cu₁₀₈Si₃C₉H₂₁Cl₉), in a periodic cell of 13.08 by 13.08 Å at 120° (1.48 nm²) that is 27.5 Å high.", "dft": "Plane-wave PAW DFT, with a cutoff of 540 eV (around which the plane waves fade out), a 2×2 mesh of k-points shifted from Γ by 0.5 and 0.5 of a step, Gaussian smearing of 0.2 eV and a dipole correction. Each gas is one molecule in a box, at the same cutoff. Structures were converged on r²SCAN+rVV10's own forces, to 0.03 eV/Å unless a doubt says otherwise, by our optimiser, in which a learned potential only chooses the next point. Each energy is then a single point with a search for lower electronic states, magnetic ones included. The values in optB88-vdW, rev-vdW-DF2 and RPBE are such single points on r²SCAN+rVV10's structures, and not those methods' own minima or saddles. RPBE has no dispersion term, so can put a state that dispersion binds, as it does a large adsorbed molecule, far too high.", "search_for_poses": "The bound state is the lowest unreacted one that the searches for reactions met, so only places near the reacting sites were tried.", "search_for_reactions": "The sorts of reaction were chosen by rule, from the molecule's groups and the face's sites. Each was searched with the potential PET-MAD (PET-MAD-S 1.6, learned from r²SCAN without spin), with D3(BJ) added, from many docked starts at a few sites of each kind, by climbing from half-made bonds and by driving them. DFT followed the likeliest paths of the likeliest sorts, going by their tops and by how firmly their products are held. A product is its own path's, and a lower one may lie at another site. A saddle has a negative curvature in DFT, and was followed down on both sides. No barrier was searched for between the gas, the bound state and a path's own start. A lower path, or another reaction altogether, may exist.", "warnings": "The optimiser's points go through the program's interface for dynamics, which can warn of a trajectory's energy whenever the search jumps to an unrelated structure. A real change of electronic state at a given structure shows against its single point, and is then listed as a doubt.", "states": "All of these are r²SCAN+rVV10's, unless a key names another method. An atom's number is its place in the cell, and a bonded neighbour is any atom within about 1.3 times the sum of the covalent radii, which at a saddle can be a mere contact. Energies count from the surface before the step, with any arriving gas far away. An imaginary wavenumber is from DFT's curvature along a direction that the optimiser's model gave, so its size is a lower limit. Where a molecule has no bound empty level, its LUMO is a state of its box. A d band's centre is taken from 10 eV below the Fermi level to 5 eV above. The dipole is the whole cell's, and is positive where its positive end is on top. Lists of vibrations hold the other atoms still, and so can give a smaller imaginary one. Positions are those of the molecule and the atoms that hold it, with the vacuum along +z."}, "known_errors": ["This method's transition states missed our check against measurements: r²SCAN+rVV10 put 18 of 19, mostly of small molecules on silicon and metals, lower against the gas than experiments do, and was off by 0.38 eV on average (76% of their mean size, or 3.7 decades in a rate at 250 °C), and rev-vdW-DF2 by 0.30 eV (59%). A second check judged r²SCAN+rVV10's mean errors by pass marks that we fixed beforehand. Its measurements are mostly of small molecules, and its desorptions mostly of weakly bound ones, near 200 K. The 55 free-energy barriers to desorption from metals were 22% off, mostly too high, which passes, but is no better than guessing one value for all (rev-vdW-DF2 was 30% off, mostly too low, and misses). Without Au and Ag r²SCAN+rVV10's error is 32%, which would miss. The 31 on bare oxides and graphite were 18% off, which passes (rev-vdW-DF2 was 29% off, and misses). The 20 prefactors of desorption were 1.5 decades off, mostly too high, which only just passes, but is no better than guessing one value for all. The 16 free-energy barriers to a first reaction on metals were 26% off, mostly too low, which misses (rev-vdW-DF2 was 26% off, mostly too low, and misses). The 14 free-energy barriers to a layer's decomposition on metals were 51% off, mostly too high, which misses, and is no better than guessing one value for all (rev-vdW-DF2 was 50% off, and misses). The worst was four times too high, in a perfect layer that left its fragments no free site, and 3 more layers gave no value. The 10 chances that a precursor reacts at a collision were 4.2 decades off, too high in 8, which misses, and is no better than guessing one value for all (rev-vdW-DF2 was 4.0 decades off, too high in 8, and misses). About half of those references are our estimates from the dose that saturates a face, whereas the calculation is for its best site. The 12 chances that H₂ or CH₄ reacts at a collision with a metal were 1.6 decades off, too high in 12, which passes (rev-vdW-DF2 was 1.0 decades off, too high in 10, and passes). The 43 full layers' densities were 27% off, which misses. On metals the outcome was right for 42 of 43 molecules that react on heating, and 18 of 27 that leave whole, which misses. Another 5 of its slowest cases hadn't ended. No rate was checked for a precursor of Mo, Ru or Hf, on a native oxide, or for any precursor on a layer.", "Outside the rates, energies are electronic ones, extrapolated to no smearing, with no zero-point, thermal or entropy terms and no spin–orbit coupling. They hold for this slab and coverage, and the slab's size wasn't varied for this case.", "The layer is one small, perfect patch, and its neighbours' rearranging adds noise to every energy. A molecule beside a gap, a step or an earlier loss may go much sooner. One that has made further bonds to the face or to its neighbours, which this layer leaves out, may go much later.", "These are calculated steps on ideal slabs, and no forecast of whether or where a film grows, even where the methods agree. A rule that we built on such steps called 22 of 50 published cases of selective deposition rightly (44%), where always saying “no selectivity” gets 25."], "doubts": ["Some of these results are doubtful; see the notes after them."], "binding": {"value": {"quantity": "adsorption energy, which is negative where it binds. With its sign turned it's the barrier to desorption, if none lies in the way of adsorption", "eV": {"r²SCAN+rVV10": -0.4, "optB88-vdW": -0.36, "rev-vdW-DF2": -0.3, "RPBE": 0.06}, "agreement": "The slab's 3 methods with dispersion agree on the sign, and span 0.10 eV, or 25% of r²SCAN+rVV10's value. RPBE, without dispersion, has the opposite sign to r²SCAN+rVV10."}, "held_by": "1 bond between its O and the face's Cu and 2 hydrogen bonds between its H and the face's Cl", "shortest_distances_Å": {"its O to the face's Cu": 2.1, "its H to the face's Cl": 2.14}, "states": {"the surface alone": {"bonded_neighbours_Å": {"Cu99": "9 Cu at 2.46 to 2.55", "Cl149": "Si137 2.16, Cu82 2.63"}, "bader_charges_e": {"Cu99": 0.01, "Cl149": -0.73}, "work_function_eV": 4.52, "d_band_centres_from_the_fermi_level_eV": {"Cu99": -2.7}, "dipole_e_Å": 0.35}, "the free molecule": {"bonded_neighbours_Å": {"O151": "H152 0.96, H153 0.96", "H152": "O151 0.96"}, "bader_charges_e": {"O151": -1.13, "H152": 0.57}, "homo_lumo_gap_eV": {"r²SCAN+rVV10": 7.22}}, "the bound molecule": {"bonded_neighbours_Å": {"Cu99": "O151 2.10, 9 Cu at 2.48 to 2.58", "Cl149": "Si137 2.14", "O151": "H153 0.97, H152 0.98, Cu99 2.10", "H152": "O151 0.98"}, "bader_charges_e": {"Cu99": 0.17, "Cl149": -0.77, "O151": -1.19, "H152": 0.61, "sum over the atoms from the gas": 0.02}, "work_function_eV": 4.5, "dipole_e_Å": 0.37}}, "vibrations": {"method": "r²SCAN+rVV10, harmonic, with imaginary wavenumbers written as negative", "moving_atoms": "H2Cl2O", "zero_point_energy_less_the_reactants_eV": 0.1, "wavenumbers_per_cm": [3580, 3517, 1602, 656, 635, 316, 301, 274, 220, 200, 190, 124, 117, 104, 86]}, "positions_Å": "Cu99 -3.65 6.23 12.21; Si137 0.40 4.29 14.33; Cl149 -1.40 4.14 15.46; O151 -3.52 6.08 14.29; H152 -2.96 5.34 14.59; H153 -3.03 6.88 14.56"}, "reactions": [{"sort": "the group's replacement by the co-reactant", "equation": "C₃H₇Cl₂Si* + H₂O → C₃H₈Cl₂Si + OH*", "reacting_bonds": {"where_the_path's_search_began": "at a Cu atom bonded to nine Cu, for the second molecule that was tried", "bonds_to_form": ["H152–Si123"], "bonds_to_break": ["O151–H152"], "pairs_that_the_search_drew_together": ["O151–Cu99"], "bonds_free_to_break_or_stay": ["Si123–Cu90", "Si123–Cu106", "Si123–Cu108", "Cl134–Cu90", "Cl135–Cu106"]}, "outcome": "One saddle was found on the path.", "values": [{"quantity": "barrier, from the bound molecule to the highest saddle", "eV": {"r²SCAN+rVV10": 1.2, "optB88-vdW": 1.24, "rev-vdW-DF2": 1.23, "RPBE": 1.39}, "agreement": "The slab's 3 methods with dispersion span 0.04 eV, or 3% of r²SCAN+rVV10's value."}, {"quantity": "energy of the highest saddle, from the reactants apart", "eV": {"r²SCAN+rVV10": 0.8, "optB88-vdW": 0.87, "rev-vdW-DF2": 0.93, "RPBE": 1.45}, "agreement": "The slab's 3 methods with dispersion agree on the sign, and span 0.13 eV, or 16% of r²SCAN+rVV10's value. RPBE, without dispersion, has the same sign as r²SCAN+rVV10."}, {"quantity": "reaction energy with all the products on the surface, from the reactants apart", "eV": {"r²SCAN+rVV10": 0.07, "optB88-vdW": 0.0, "rev-vdW-DF2": 0.19, "RPBE": 0.33}, "agreement": "The slab's 3 methods with dispersion span 0.19 eV, about a value near zero. RPBE, without dispersion, has the same sign as r²SCAN+rVV10."}, {"quantity": "reaction energy with the by-product in the gas, from the reactants apart", "eV": {"r²SCAN+rVV10": 0.85, "optB88-vdW": 0.91, "rev-vdW-DF2": 0.86, "RPBE": -0.31}, "agreement": "The slab's 3 methods with dispersion agree on the sign, and span 0.06 eV, or 7% of r²SCAN+rVV10's value. RPBE, without dispersion, has the opposite sign to r²SCAN+rVV10."}, {"quantity": "desorption energy of the by-product, which includes the surface's relaxation afterwards, with no barrier searched for", "eV": {"r²SCAN+rVV10": 0.78, "optB88-vdW": 0.91, "rev-vdW-DF2": 0.67, "RPBE": -0.64}, "agreement": "The slab's 3 methods with dispersion agree on the sign, and span 0.24 eV, or 31% of r²SCAN+rVV10's value. RPBE, without dispersion, has the opposite sign to r²SCAN+rVV10."}], "states": [{"state": "the path's start", "is": "a minimum", "energy_eV": -0.22, "lengths_Å": {"H152–Si123": 3.53, "O151–H152": 0.98, "O151–Cu99": 2.06, "Si123–Cu90": 2.64, "Si123–Cu106": 2.63, "Si123–Cu108": 2.36, "Cl134–Cu90": 2.57, "Cl135–Cu106": 2.63}, "other_bonds_since_the_reactants": "Cu82–Cl149 parted"}, {"state": "the saddle", "is": "a saddle", "energy_eV": 0.8, "lengths_Å": {"H152–Si123": 1.73, "O151–H152": 1.39, "O151–Cu99": 2.03, "Si123–Cu90": 3.12, "Si123–Cu106": 3.16, "Si123–Cu108": 2.49, "Cl134–Cu90": 2.59, "Cl135–Cu106": 2.66}, "angles_deg": {"O151–H152–Si123": 157, "Cu90–Si123–H152": 92, "Cu106–Si123–H152": 90, "Cu108–Si123–H152": 46}, "imaginary_wavenumber_per_cm": 1053, "bonded_neighbours_Å": {"Cu90": "9 Cu at 2.47 to 2.61, Cl134 2.59", "Cu99": "O151 2.03, 9 Cu at 2.44 to 2.70", "Cu106": "9 Cu at 2.47 to 2.61, Cl135 2.66", "Cu108": "H152 1.79, 9 Cu at 2.47 to 2.70, Si123 2.49", "Si123": "H152 1.73, C126 1.87, Cl135 2.11, Cl134 2.12, Cu108 2.49", "Cl134": "Si123 2.12, Cu90 2.59", "Cl135": "Si123 2.11, Cu106 2.66", "O151": "H153 0.97, Cu99 2.03, Cu89 2.03", "H152": "Si123 1.73, Cu108 1.79"}, "bader_charges_e": {"Cu90": 0.08, "Cu99": 0.21, "Cu106": 0.07, "Cu108": 0.01, "Si123": 2.25, "Cl134": -0.74, "Cl135": -0.75, "O151": -1.15, "H152": -0.03}, "work_function_eV": 4.34, "dipole_e_Å": 0.5, "other_bonds_since_the_reactants": "Cu89–O151 formed"}, {"state": "the path's end", "is": "a minimum", "energy_eV": 0.07, "lengths_Å": {"H152–Si123": 1.49, "O151–H152": 3.1, "O151–Cu99": 1.99, "Si123–Cu90": 3.72, "Si123–Cu106": 3.63, "Si123–Cu108": 3.68, "Cl134–Cu90": 2.87, "Cl135–Cu106": 4.57}, "bonded_neighbours_Å": {"Cu90": "9 Cu at 2.47 to 2.55", "Cu99": "O151 1.99, 9 Cu at 2.43 to 2.67", "Cu106": "9 Cu at 2.46 to 2.55", "Cu108": "O151 2.02, 9 Cu at 2.45 to 2.67", "Si123": "H152 1.49, C126 1.85, Cl135 2.05, Cl134 2.07", "Cl134": "Si123 2.07", "Cl135": "Si123 2.05", "O151": "H153 0.96, Cu89 1.99, Cu99 1.99, Cu108 2.02", "H152": "Si123 1.49"}, "bader_charges_e": {"Cu90": 0.04, "Cu99": 0.24, "Cu106": 0.0, "Cu108": 0.2, "Si123": 2.89, "Cl134": -0.77, "Cl135": -0.78, "O151": -1.21, "H152": -0.68}, "work_function_eV": 4.32, "dipole_e_Å": 0.52, "other_bonds_since_the_reactants": "Cu89–O151 and Cu108–O151 formed"}, {"state": "the surface after the step", "is": "a minimum", "lengths_Å": {"O151–Cu99": 1.99}, "bonded_neighbours_Å": {"Cu90": "9 Cu at 2.45 to 2.53", "Cu99": "O151 1.99, 9 Cu at 2.43 to 2.68", "Cu106": "9 Cu at 2.45 to 2.53", "Cu108": "O151 1.99, 9 Cu at 2.45 to 2.68", "O151": "H153 0.96, Cu89 1.99, Cu108 1.99, Cu99 1.99"}, "bader_charges_e": {"Cu90": -0.03, "Cu99": 0.24, "Cu106": -0.03, "Cu108": 0.2, "O151": -1.2}, "work_function_eV": 4.52, "dipole_e_Å": 0.35, "other_bonds_since_the_reactants": "Cu89–O151 and Cu108–O151 formed"}, {"state": "the leaving gas", "is": "a molecule of SiC₃H₈Cl₂", "lengths_Å": {"H152–Si123": 1.48}, "bonded_neighbours_Å": {"Si123": "H152 1.48, C126 1.85, Cl135 2.05, Cl134 2.05", "Cl134": "Si123 2.05", "Cl135": "Si123 2.05", "H152": "Si123 1.48"}, "bader_charges_e": {"Si123": 2.92, "Cl134": -0.79, "Cl135": -0.79, "H152": -0.68}, "homo_lumo_gap_eV": {"r²SCAN+rVV10": 7.22}}], "vibrations_at_its_top": {"method": "r²SCAN+rVV10, harmonic, with imaginary wavenumbers written as negative", "moving_atoms": "C3H9Cl2OSi", "zero_point_energy_less_the_reactants_eV": -0.09, "wavenumbers_per_cm": [3683, 3095, 3086, 3055, 3035, 3018, 3010, 2985, 1498, 1489, 1482, 1427, 1398, 1359, 1328, 1300, 1226, 1199, 1071, 1043, 997, 902, 799, 730, 707, 701, 646, 495, 468, 460, 395, 355, 310, 275, 254, 236, 228, 164, 134, 116, 103, 99, 91, 64, 55, 36, 17, -1059]}, "positions_Å": {"the saddle": "Cu89 -5.82 4.98 12.13; Cu90 -5.81 10.13 12.15; Cu99 -3.60 6.25 12.12; Cu106 -8.07 8.82 12.15; Cu108 -5.89 7.66 12.24; Si123 -6.18 8.28 14.63; C124 -5.70 5.60 17.87; C125 -6.34 6.26 16.66; C126 -5.66 7.59 16.29; H127 -5.75 6.25 18.74; H128 -4.65 5.37 17.68; H129 -6.21 4.67 18.12; H130 -6.31 5.57 15.81; H131 -7.41 6.44 16.84; H132 -4.57 7.46 16.23; H133 -5.85 8.34 17.06; Cl134 -5.45 10.27 14.71; Cl135 -8.27 8.57 14.80; O151 -4.77 5.74 13.69; H152 -5.47 6.93 13.82; H153 -4.44 5.25 14.46", "the surface after the step": "Cu89 -5.84 4.95 12.14; Cu90 -5.83 10.09 12.11; Cu99 -3.57 6.26 12.14; Cu106 -8.02 8.82 12.11; Cu108 -5.87 7.64 12.18; O151 -5.09 6.28 13.42; H153 -5.08 6.26 14.38"}}], "other_sorts_that_were_searched": [{"sort": "the group's removal with the co-reactant", "equation": "C₃H₇Cl₂Si* + H₂O → C₃H₈Cl₂OSi + H*", "outcome": "The potential found no path."}], "rates": {"about": "Rates are by transition-state theory, from each named method's energies on r²SCAN+rVV10's structures, with a value for each temperature. The spread is the range of the methods' logarithms. rev-vdW-DF2 and optB88-vdW are close kin, so their agreement shows little. Gases are ideal, with their translation, rigid rotation, symmetry number and spin. Calculated vibrations are r²SCAN+rVV10's harmonic ones, of the whole molecule and of the surface's light atoms that it engages. A small imaginary one counts as real, and any under 50 cm⁻¹ is raised to that. Every site is taken to cover 0.2 nm², to match the calculated one, to ignore its neighbours and to trap each molecule that strikes it while it's empty. Desorption follows from that by detailed balance. “At once” marks a constant over kT/h, about 10¹³ s⁻¹, where this theory fails and no spread is given. A reaction's rate is how fast an unreacted site is converted for good, if that were its only reaction. A layer's group that leaves as a molecule counts as lost only once it's in the gas. The rate includes the wait for a molecule, so it can't exceed the collisions, and methods that all reach that limit may still differ on the barrier. Tunnelling, other conformers and a weakly bound molecule's free gliding are left out, so the spread isn't the whole error. These are single steps on an ideal face, and not rates of growth.", "celsius": [150, 250, 350, 450], "gas_pressure_Pa": 10, "log10_collisions_with_a_site_per_second": [4.8, 4.7, 4.7, 4.7], "the_whole_molecule": {"vibrations": "calculated", "entropy_of_adsorption_J_per_mol_K_at_250_C_and_1_bar": -147, "desorption": {"log10_rate_constant_per_second": {"r²SCAN+rVV10": [12.6, "at once", "at once", "at once"], "rev-vdW-DF2": ["at once", "at once", "at once", "at once"], "optB88-vdW": ["at once", "at once", "at once", "at once"]}}, "log10_share_of_sites_taken_if_it_did_not_react": {"r²SCAN+rVV10": [-7.8, -8.6, -9.1, -9.4], "rev-vdW-DF2": [-9.0, -9.5, -9.9, -10.1], "optB88-vdW": [-8.3, -8.9, -9.4, -9.7], "spread": [1.2, 0.9, 0.8, 0.7]}}, "reactions": [{"equation": "C₃H₇Cl₂Si* + H₂O → C₃H₈Cl₂Si + OH*", "vibrations": "calculated", "over_its_transition_state_from_the_bound_molecule": {"log10_prefactor_per_second_at_250_C": 12.7, "arrhenius_activation_energy_eV_at_250_C": {"r²SCAN+rVV10": 1.03, "rev-vdW-DF2": 1.07, "optB88-vdW": 1.07}, "log10_rate_constant_per_second": {"r²SCAN+rVV10": [0.4, 2.8, 4.4, 5.5], "rev-vdW-DF2": [0.0, 2.4, 4.1, 5.3], "optB88-vdW": [0.0, 2.4, 4.1, 5.3], "spread": [0.4, 0.4, 0.3, 0.2]}}, "log10_reverse_rate_constant_per_second": {"r²SCAN+rVV10": [4.6, 6.1, 7.1, 7.9], "rev-vdW-DF2": [4.4, 6.0, 7.0, 7.8], "optB88-vdW": [2.9, 4.7, 5.9, 6.9], "spread": [1.7, 1.4, 1.2, 1.0]}, "desorption_of_its_by_product": {"log10_prefactor_per_second_at_250_C": 16.9, "arrhenius_activation_energy_eV_at_250_C": {"r²SCAN+rVV10": 0.69, "rev-vdW-DF2": 0.57, "optB88-vdW": 0.81}, "log10_rate_constant_per_second": {"r²SCAN+rVV10": [8.6, 10.2, 11.3, 12.0], "rev-vdW-DF2": [10.0, 11.4, 12.3, 12.9], "optB88-vdW": [7.2, 9.1, 10.3, 11.2], "spread": [2.8, 2.3, 2.0, 1.7]}}, "log10_chance_that_a_colliding_molecule_reacts_before_it_leaves": {"r²SCAN+rVV10": [-12.2, -10.5, -9.4, -8.5], "rev-vdW-DF2": [-13.8, -11.9, -10.5, -9.5], "optB88-vdW": [-13.1, -11.3, -10.0, -9.1], "spread": [1.6, 1.4, 1.1, 1.0]}, "log10_rate_per_site_per_second": {"r²SCAN+rVV10": [-7.4, -5.8, -4.7, -3.9], "rev-vdW-DF2": [-9.0, -7.1, -5.8, -4.8], "optB88-vdW": [-8.3, -6.5, -5.3, -4.4], "spread": [1.6, 1.3, 1.1, 0.9]}}]}, "notes_on_the_results": {"doubts": ["The face has rearranged under the bound molecule, in that 1 of its Cu–Cl bonds parted. The binding includes that, and no barrier to it was searched for."]}, "run_times": ["r²SCAN+rVV10 relaxation, with the learned potential PET-MAD choosing the steps, 6 runs (139 to 153 atoms): 156 to 1,109 s each on 16 vCPUs (AMD EPYC, Intel Xeon).", "r²SCAN+rVV10 single point, with a search for lower electronic states, 9 runs (139 to 153 atoms): 1,046 to 3,980 s each on 16 vCPUs (AMD EPYC, Intel Xeon).", "r²SCAN+rVV10 relaxation of a molecule in the DFT code, with the learned potential PET-MAD choosing the steps, 2 runs (3 to 14 atoms): 14 to 30 s each on 8 vCPUs (AMD EPYC).", "r²SCAN+rVV10 single point of a molecule in the DFT code, with a search for lower electronic states, 2 runs (3 to 14 atoms): 15 to 43 s each on 8 vCPUs (AMD EPYC).", "search for the step's paths with the learned potential PET-MAD and D3(BJ), 2 runs (153 atoms): 3,990 to 9,025 s each on 32 vCPUs (AMD EPYC).", "r²SCAN+rVV10 search for saddles and their ends in the DFT code, with the learned potential PET-MAD choosing the steps (153 atoms): 9,131 s on 16 vCPUs (Intel Xeon).", "anneals by molecular dynamics, and relaxations with a learned potential, and not DFT (139 atoms): 55 s on one shared H100.", "rev-vdW-DF2 single point of a molecule in the DFT code, with a search for lower electronic states, 2 runs (3 to 14 atoms): 9 to 31 s each on 8 vCPUs (AMD EPYC).", "optB88-vdW single point of a molecule in the DFT code, with a search for lower electronic states, 2 runs (3 to 14 atoms): 16 to 34 s each on 8 vCPUs (AMD EPYC).", "RPBE single point of a molecule in the DFT code, with a search for lower electronic states, 2 runs (3 to 14 atoms): 6 to 19 s each on 8 vCPUs (AMD EPYC).", "rev-vdW-DF2 single point, with a search for lower electronic states (150 atoms): 936 s on 16 vCPUs (AMD EPYC).", "optB88-vdW single point, with a search for lower electronic states (150 atoms): 1,394 s on 16 vCPUs (Intel Xeon).", "RPBE single point, with a search for lower electronic states (150 atoms): 1,820 s on 16 vCPUs (Intel Xeon).", "rev-vdW-DF2 single points on 4 structures in the DFT code, with a search for lower electronic states (153 atoms): 4,196 s on 16 vCPUs (Intel Xeon).", "optB88-vdW single points on 4 structures in the DFT code, with a search for lower electronic states (153 atoms): 6,514 s on 16 vCPUs (Intel Xeon).", "RPBE single points on 4 structures in the DFT code, with a search for lower electronic states (153 atoms): 2,083 s on 16 vCPUs (AMD EPYC).", "r²SCAN+rVV10 force constants by finite differences in the DFT code, 8 runs (139 to 153 atoms): 685 to 8,389 s each on 16 vCPUs (AMD EPYC, Intel Xeon).", "r²SCAN+rVV10 force constants by finite differences in the DFT code, 2 runs (3 to 14 atoms): 57 to 785 s each on 8 vCPUs (AMD EPYC, Intel Xeon)."]}